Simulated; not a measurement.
{"formula": "C13H11ClN2OPt", "space_group": "P-1", "property": "orbital make-up of the electronic states", "method": {"name": "r²SCAN+rVV10, with Löwdin's projections of the states", "program": "our DFT code", "known_error": "In our tests on 61 crystals, our DFT code and VASP agreed within 0.05 eV on a centre and 1 point on a share nine times in ten, but another choice of orbitals often changes a share by 10 to 60% of itself, and typically moves a centre by 0.1 eV, or by 0.3 for an early metal's d and 0.7 for a metal's p."}, "notes": ["Our DFT code projects the states on free atoms' orbitals, made orthogonal by Löwdin's method, and our own script averages over energy, so counts and shares are approximate.", "A shell's centre is the mean energy of the middle 80% of its filled states, over all its element's atoms, and its marks are the means around their 10% and 90% points. Its count includes its share of the bonds, so a formally empty shell has one too.", "Energies are from the valence-band top, and states are counted down to −12 eV. A shell may have gaps between its marks, so its centre is a mean and needn't be a level. Weight in a distant band can pull a mark far out, and the centre too.", "The shares of the highest filled and the lowest empty state are means over any states that are degenerate with them. Those within 0.3 eV can differ, since a flatter band nearby can outweigh that state.", "The rest of the states lies in shells that aren't named, such as most elements' outer s, or in no orbital, as between the atoms. Most metals' empty p shells aren't projected on, so their neighbours' counts and shares take in part of that weight.", "These states are calculated without spin–orbit coupling, which would split Pt 5d."], "caution": "Some of these results are doubtful; see the notes after them.", "structure": {"cell": {"a": 7.055, "b": 8.403, "c": 10.127, "alpha": 83.53, "beta": 73.94, "gamma": 85.35}, "sites": [["N", "2i", 0.1209, 0.3828, 0.1777], ["N", "2i", 0.2819, 0.5376, 0.944], ["H", "2i", 0.0138, 0.3812, 0.3883], ["H", "2i", 0.0191, 0.0572, 0.7847], ["H", "2i", 0.0891, 0.8997, 0.5784], ["H", "2i", 0.1385, 0.0793, -0.0169], ["H", "2i", 0.2845, 0.3375, 0.8365], ["H", "2i", 0.274, 0.3718, 0.5502], ["H", "2i", 0.2865, 0.1626, 0.5919], ["H", "2i", 0.3672, 0.0009, 0.4043], ["H", "2i", 0.431, 0.5226, 0.6648], ["H", "2i", 0.488, 0.2759, 0.5897], ["H", "2i", 0.5129, 0.0327, 0.8439], ["Pt", "2i", 0.2179, 0.6051, 0.1288], ["C", "2i", 0.0152, 0.0677, 0.2041], ["C", "2i", 0.0353, 0.3107, 0.3016], ["C", "2i", 0.0209, 0.8468, 0.6816], ["C", "2i", 0.1039, 0.1428, 0.0746], ["C", "2i", 0.1546, 0.3005, 0.0627], ["C", "2i", 0.2459, 0.3902, 0.934], ["C", "2i", 0.3734, 0.6549, 0.843], ["C", "2i", 0.3728, 0.264, 0.5384], ["C", "2i", 0.3956, 0.7985, 0.8976], ["C", "2i", 0.4447, 0.6356, 0.7026], ["C", "2i", 0.4428, 0.0979, 0.3347], ["C", "2i", 0.4606, 0.2413, 0.3884], ["C", "2i", 0.4877, 0.9236, 0.8044], ["O", "2i", 0.3347, 0.8124, 0.0323], ["Cl", "2i", 0.1661, 0.6861, 0.3466]], "relaxed_in": "r²SCAN+rVV10", "starting_structure": "a measured one from the Crystallography Open Database"}, "values": {"filled_shells": {"N 2p": {"electrons_per_atom": 3.3, "centre_eV": -6.36, "lower_mark_eV": -10.0, "upper_mark_eV": -2.9}, "H 1s": {"electrons_per_atom": 0.7, "centre_eV": -6.21, "lower_mark_eV": -9.7, "upper_mark_eV": -3.9}, "Pt 5d": {"electrons_per_atom": 8.3, "centre_eV": -2.42, "lower_mark_eV": -6.3, "upper_mark_eV": -0.9}, "C 2p": {"electrons_per_atom": 2.7, "centre_eV": -5.52, "lower_mark_eV": -9.5, "upper_mark_eV": -1.8}, "O 2p": {"electrons_per_atom": 4.7, "centre_eV": -4.42, "lower_mark_eV": -8.1, "upper_mark_eV": -0.6}, "Cl 3p": {"electrons_per_atom": 5.5, "centre_eV": -2.68, "lower_mark_eV": -4.4, "upper_mark_eV": -1.0}}, "shares_within_0.3_eV_of_the_valence_band_top_percent": {"C 2p": 53, "O 2p": 25, "Pt 5d": 16, "N 2p": 2, "H 1s": 2, "Cl 3p": 1, "the rest": 1}, "shares_within_0.3_eV_of_the_conduction_band_bottom_percent": {"C 2p": 61, "N 2p": 25, "Pt 5d": 7, "Cl 3p": 2, "the rest": 4}, "shares_of_the_highest_filled_state_percent": {"C 2p": 57, "O 2p": 23, "Pt 5d": 11, "Cl 3p": 3, "N 2p": 2, "H 1s": 2, "the rest": 1}, "shares_of_the_lowest_empty_state_percent": {"C 2p": 61, "N 2p": 24, "Pt 5d": 8, "Cl 3p": 3, "the rest": 4}}, "ground_state": {"method": "r²SCAN+rVV10", "program": "our DFT code", "energy_above_hull_meV_per_atom": 228, "magnetic_order": "none"}, "notes_on_the_results": {"notes": ["What a shell has below the lowest energy that is counted, as in the 2s bands of N, O and F, is left out, so its count can be short. That limit may run through a band here, so the marks and centres of N 2p may depend on it.", "The remaining notes are on the crystal's structure and ground state.", "In our tests on crystals of molecules, so narrow a gap in r²SCAN+rVV10 was typically 25 to 40% narrower than HSE06's."]}, "run_times": {"this_property": ["Our DFT code, r²SCAN+rVV10 single point with density of states (58 atoms, 36 k-points, 336-point k-mesh for the density of states): 2.3 min on 16 vCPUs (AMD EPYC)."]}}